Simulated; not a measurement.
{"formula": "BaZn2F6", "space_group": "P-31m", "property": "spin–orbit splittings at the band edges", "method": {"name": "r²SCAN with spin–orbit coupling", "program": "dft", "known_error": "In our tests on 11 semiconductors with no atom heavier than tellurium, r²SCAN's split-off energies were typically 5% under the measured ones (in Carrier and Wei, arXiv:cond-mat/0403409), while its gaps are usually too narrow, and its spin splittings have had only one test against measurement (Sakano et al., arXiv:1205.3005)."}, "notes": ["The bands, and so the gap, were made self-consistent with spin–orbit coupling, with no atom moved.", "The crystal has an inversion, which with time reversal keeps every level twofold, so no band's spins are split.", "Coordinates of k are in the reciprocal axes of the conventional cell.", "The remaining notes are on the crystal's structure and ground state.", "The gap of a halide in r²SCAN is typically 25 to 35% too narrow, by our tests."], "structure": {"cell": {"a": 5.37, "c": 5.565}, "sites": [["Ba", "1a", 0, 0, 0], ["Zn", "2d", "1/3", "2/3", 0.5], ["F", "6k", 0.3799, 0, 0.2948]], "relaxed_in": "r²SCAN", "starting_structure": "a calculated one from the Alexandria database"}, "values": {"r²SCAN_gap_without_the_coupling_eV": 5.37, "r²SCAN_gap_with_the_coupling_eV": 5.37, "valence_top_at": "near k = (0.67, −0.33, 0.08)", "conduction_bottom_at": "Γ", "valence_spin_splitting_meV": 0, "valence_spin_splitting_coefficient_α_eV_Å": 0, "conduction_spin_splitting_meV": 0, "conduction_spin_splitting_coefficient_α_eV_Å": 0}, "ground_state": {"method": "r²SCAN", "program": "dft", "energy_above_hull_meV_per_atom": 24, "magnetic_order": "none"}, "notes_on_the_results": {"notes": ["Without the coupling, neither edge is a threefold level that lies clear of the other bands, so no split-off energy is given."]}, "run_times": {"this_property": ["r²SCAN+SOC single point with band energies (9 atoms, 81 k-points, with a search for the band edges over many further k-points): 8 s on 16 vCPUs (AMD EPYC)."]}}